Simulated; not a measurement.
{"formula": "PbBeF4", "space_group": "Pnma", "property": "Bader charges", "method": {"name": "r²SCAN+rVV10, with Bader's analysis of the density", "program": "our DFT code", "known_error": "In our tests on over 100 crystals, our DFT code's and VASP's mean charges of an element differed by 0.01 e in the median, and by about 0.3 e at most, in perchlorates, where our DFT code's match a calculation with all the electrons."}, "notes": ["A Bader charge is not an oxidation state: in a salt it's usually smaller, and in an alloy it also counts how the atoms share the space.", "Our own script averages the atoms' charges, and gives any maximum of the density on a bond between two like atoms of a non-metal or metalloid to those atoms.", "The values leave out spin–orbit coupling.", "The remaining notes are on the crystal's structure and ground state.", "Without spin–orbit coupling, the gap in r²SCAN+rVV10 of a halide of Tl or Pb is typically about 10% too narrow.", "With spin–orbit coupling a gap in r²SCAN+rVV10 is usually too narrow, so it needn't be nearer the real one than the gap without."], "caution": "The crystal's structure or ground state is in some doubt; see the notes after the results.", "structure": {"cell": {"a": 8.736, "b": 5.334, "c": 6.996}, "sites": [["Pb", "4c", 0.2428, 0.25, 0.2512], ["Be", "4c", 0.0584, 0.25, 0.764], ["F", "4c", 0.1328, 0.25, 0.5622], ["F", "4c", 0.2003, 0.25, 0.9021], ["F", "8d", -0.0329, 0.0091, 0.7954]], "relaxed_in": "r²SCAN+rVV10", "starting_structure": "a calculated one from the Materials Project"}, "values": {"mean_charges_e": {"Pb": 1.66, "Be": 1.78, "F": -0.86}, "mean_basin_volumes_Å3": {"Pb": 21.4, "Be": 1.3, "F": 14.7}}, "ground_state": {"method": "r²SCAN+rVV10", "program": "our DFT code", "energy_above_hull_meV_per_atom": 58, "magnetic_order": "none"}, "notes_on_the_results": {"notes": ["The remaining notes are on the crystal's structure and ground state.", "The crystal's relaxation moved far from the starting structure.", "The crystal lies 58 meV per atom above another structure of this formula, one built by analogy with a form of SrBeF₄, in space group P2_1/c."]}, "run_times": {"this_property": ["Our DFT code, r²SCAN+rVV10 single point with Bader charges (24 atoms, 120 k-points): 13 s on 16 vCPUs (AMD EPYC)."]}}